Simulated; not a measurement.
{"material": "amorphous In₁₆As₇Se₅₅Te₂₂", "nominal_atomic_percent": {"As": 7.0, "In": 16.0, "Se": 55.0, "Te": 22.0}, "how_its_cells_were_made": "A learned potential (a NEP) cooled 6 melts of about 101 atoms (starting temperature 1200 K) at 0.7 K/ps, under 0.3 GPa, and another, PET-MAD, annealed them. VASP, in r²SCAN+rVV10 without spin, then relaxed each glass's atoms and volume at 0 K. The melts were cooled under a load, which was chosen to bring six trial glasses near their measured densities. So fast a quench leaves more disorder than a real glass has, and the composition may really crystallise or unmix.", "remarks": ["Some of these results are doubtful; see the notes after them."], "cell": "Number 2 of 5. One cell's values scatter about the glass's.", "atoms_in_the_cell": {"As": 7, "In": 15, "Se": 53, "Te": 21}, "structure": {"method": "A learned potential's quench, last relaxed in r²SCAN+rVV10 by our DFT code.", "cubic_cell_side_angstrom": 14.306, "positions_angstrom": {"As": [[7.43, 6.98, 7.06], [13.78, 11.09, 5.61], [13.91, 9.14, 1.5], [5.25, 4.19, 13.69], [4.52, 11.72, 7.82], [10.87, 13.83, 10.28], [1.57, 5.62, 7.0]], "In": [[9.77, 8.32, 9.83], [10.5, 8.41, 2.2], [9.64, 4.2, 8.92], [1.62, 8.96, 12.74], [9.98, 9.73, 6.27], [4.31, 8.32, 9.02], [11.72, 8.35, 12.91], [2.2, 12.28, 10.7], [0.15, 2.21, 1.79], [2.08, 5.14, 3.73], [3.13, 11.91, 0.68], [12.5, 10.77, 8.97], [8.32, 7.41, 13.58], [12.81, 3.21, 5.69], [6.73, 5.57, 10.53]], "Se": [[12.14, 4.64, 8.68], [9.82, 10.83, 8.64], [1.08, 10.75, 8.84], [12.55, 11.51, 3.56], [3.17, 14.19, 13.57], [9.68, 2.4, 11.92], [11.94, 10.21, 0.46], [4.16, 13.58, 9.41], [6.28, 3.21, 11.78], [7.31, 10.01, 5.34], [3.77, 13.03, 5.81], [12.39, 8.26, 10.36], [12.88, 7.7, 3.06], [9.83, 7.18, 7.21], [12.7, 9.21, 6.62], [12.83, 3.91, 0.69], [2.5, 2.54, 8.39], [2.39, 3.47, 1.83], [5.95, 6.66, 12.93], [5.13, 1.7, 4.16], [10.32, 10.81, 3.86], [6.99, 8.18, 9.14], [7.88, 1.27, 6.85], [0.54, 3.1, 12.21], [8.67, 1.92, 9.76], [4.4, 10.24, 10.93], [3.83, 9.29, 14.14], [2.82, 5.97, 11.61], [1.17, 11.49, 13.0], [10.54, 6.49, 0.18], [8.87, 6.59, 3.71], [12.91, 12.83, 7.02], [9.23, 9.43, 12.24], [9.32, 5.86, 10.96], [0.47, 14.28, 10.58], [1.49, 12.32, 2.7], [5.39, 12.17, 2.13], [11.76, 1.41, 11.49], [6.84, 12.01, 7.56], [14.25, 7.45, 13.98], [2.34, 7.67, 3.04], [1.69, 8.03, 6.38], [12.59, 12.36, 11.1], [9.23, 12.93, 11.83], [3.5, 4.78, 5.9], [10.34, 3.64, 4.99], [7.19, 4.7, 7.87], [6.54, 11.03, 11.46], [4.09, 5.65, 9.6], [14.17, 5.42, 5.22], [13.04, 2.46, 8.12], [13.52, 1.19, 4.1], [7.91, 9.28, 1.32]], "Te": [[11.47, 14.1, 0.74], [7.31, 3.73, 1.07], [4.19, 8.48, 6.24], [7.37, 12.4, 0.57], [1.03, 0.48, 7.48], [6.54, 14.0, 5.34], [4.81, 1.38, 0.5], [14.14, 14.28, 0.19], [6.92, 13.41, 10.57], [0.43, 5.2, 10.9], [4.03, 7.15, 1.19], [2.38, 1.75, 10.8], [7.14, 0.5, 13.49], [7.0, 8.21, 3.48], [9.97, 14.21, 6.33], [10.31, 1.37, 3.84], [10.72, 2.56, 0.75], [2.97, 11.06, 4.34], [6.5, 3.78, 3.72], [1.52, 8.47, 9.94], [1.71, 1.44, 4.93]]}}, "density": {"method": "The volume that VASP's r²SCAN+rVV10 gave after the learned potential's quench.", "known_error": "It was about 4% under the measured density in 32 chalcogenide glasses and films.", "g_per_cm3": 5.17}, "thermal_conductivity": {"method": "Calculated by the harmonic theory of Allen and Feldman, in r²SCAN+rVV10 without spin, by our plane-wave PAW DFT code. That relaxed the cell's atoms again at its volume, to 0.003 eV/Å, and found its force constants by perturbation theory, at 300 eV and Γ. They were interpolated to 4×4×4 wavevectors. The long-ranged forces of the Born charges are left out in this cell, where the filled and empty levels at that k-point, which may be a defect's, lie within 0.5 eV, and the levels there are smeared by 0.05 eV. A mode's diffusivity sums its couplings to the others by the heat flux, and we gave that sum's delta function a Gaussian's standard deviation of 0.36 meV, which is four spacings of the lower half of the modes. The modes have Bose–Einstein statistics, and the structure is frozen at every temperature. Anharmonicity, the long free paths of sound waves, any electrons' heat and a film's interfaces are left out.", "known_error": "It usually reads low, and it failed its check on changes. For about 35 chalcogenide glasses and films at room temperature, it gave a median of about 0.75 of the measured value, and 0.6 to 1.15 for eight in ten. Most bulk selenides read about 0.7, as did Ge₂Sb₂Te₅, the best-measured film, while one laboratory's films and two Te-rich glasses mostly read high. It followed the changes among bulk Ge–Ga–Se glasses, but among like tellurides it did worse than assuming none. Other temperatures are unchecked, and many such glasses soften or crystallise below 600 K.", "at_300_k_w_per_m_k": 0.146, "along_x_y_and_z_at_300_k_w_per_m_k": [0.146, 0.132, 0.16], "by_temperature_w_per_m_k": {"100 K": 0.134, "150 K": 0.141, "200 K": 0.144, "250 K": 0.145, "300 K": 0.146, "400 K": 0.146, "500 K": 0.147, "600 K": 0.147}}, "notes_on_the_results": {"remarks": ["1 of the 6 melts ended with crystallites or stacked layers, and is left out."]}, "run_times": ["r²SCAN+rVV10 relaxation, perturbation theory and Allen–Feldman sums in our DFT code (96 atoms): 941 s on 16 vCPUs (AMD EPYC)."]}